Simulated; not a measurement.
{"layers_of": "F", "formula": "F", "series": "Only the coverage changes.", "face": "RuAl(110)", "about": "Part of a network of reactions for the thermal atomic layer deposition of RuAl on itself. The slab was cut from the crystal at rev-vdW-DF2's lattice (a = 2.993 Å), and is 6.3 Å thick, with its lowest 50% of atoms held and Al and Ru outermost. In rev-vdW-DF2 its surface energy is 42% above that of the lowest face that was tried, (100), at chemical potentials midway between those of the film's equilibria with its two neighbouring solids. In rev-vdW-DF2's tests of this slab with Cl, CO and an adatom, a finer k-mesh than the energies' moved an energy of adsorption by up to 0.007 eV (0.4%), a wider cell (where the site was the same) by 0.01 eV (0.6%), and more held layers by 0.05 eV (2.7%), where the percentages are of those energies' mean size. The clean slab has no moment in rev-vdW-DF2, but r²SCAN+rVV10 has a magnetic state that is 1 meV an atom lower, which isn't used.", "method": "Plane-wave PAW DFT in our DFT code. rev-vdW-DF2 made the structures and vibrations, from starts that learned potentials proposed, and r²SCAN+rVV10, optB88-vdW and RPBE are single points on those structures. optB88-vdW is close kin to rev-vdW-DF2, so their agreement shows little. RPBE has no dispersion, so it binds large fragments too weakly, to the slab and to each other. A star marks what is adsorbed. Energies are electronic, with no zero-point energy unless they say so. PET-MAD ran with D3 dispersion. The slab is Al32Ru32, with its lowest 32 atoms held, in a cell of 1.01 nm² by 22.5 Å, with a dipole correction. Its k-mesh is 2×2 shifted for structures and 3×3 for energies, which are extrapolated from a Gaussian smearing of 0.2 eV. Each energy had a search for lower electronic states. rev-vdW-DF2's also tested for a magnet, and the other methods have spin only where it found one. Each layer is the lowest that was found with every copy whole and touching the slab, and with no atom of the slab over about 1.8 Å from its site. It has to repeat with the cell, so an order that doesn't fit is missed. Copies may not come within bonding distance, of about 1.25 single bonds, except by metal, Si or B atoms, or as bare P. Nothing here tests a layer against breaking up, or against a compound of the film.", "known_errors": ["Against 9 binding energies of H, O and small molecules on Ru, Rh and Ir, derived from measurements, the mean absolute error was 0.33 eV (29% of the mean size) in rev-vdW-DF2, 0.49 (43%) in r²SCAN+rVV10, 0.33 (29%) in optB88-vdW and 0.29 (25%) in RPBE. In rev-vdW-DF2, all of them were too strong. RPBE's error is mostly that of NH₃ and two alkanes, which it binds too weakly or not at all. In rev-vdW-DF2, 7 differences between them of over 0.2 eV (0.61 on average) were 25% off, and 100% had the right sign. So rev-vdW-DF2 missed our pass mark (0.2 eV and 25%, with differences under 50% off and 85% right in sign). Trends between faces are barely tested. No measured case had a halogen, a precursor or a large ligand, or was on Mo or a compound.", "Against the 7 densest layers seen in vacuum on Ru and Rh, the mean absolute error was 0.10 of a layer (17% of the mean size) in rev-vdW-DF2, 0.14 (23%) in r²SCAN+rVV10, 0.10 (17%) in optB88-vdW and 0.08 (14%) in RPBE. Ours end where one more molecule binds by under 30 kT, partly at assumed temperatures, and Cl's and Br's were 56% and 31% too dense in rev-vdW-DF2, though slow sticking may limit the measured ones. Against 2 measured falls of binding with coverage on Ru, the mean absolute error was 0.18 eV (41% of the mean size) in rev-vdW-DF2, 0.15 (34%) in r²SCAN+rVV10, 0.18 (40%) in optB88-vdW and 0.07 (16%) in RPBE. So rev-vdW-DF2 met our pass mark (20% in the layers, and 0.2 eV and 50% in the falls). No measured case was of a large ligand, or on Mo or a compound.", "For 42 random fragments and faces, a search twice as long from another seed differed by 0.010 eV a copy on average over 216 counts (4% of their mean change with coverage), and 0.24 at worst, where no atom of the slab had moved by over 0.8 Å. Where one had, it was 0.037 eV a copy on average over 69 counts (11% of their mean change with coverage), and 0.23 at worst.", "In 54 random cases with no spin in the narrower cells, VASP's r²SCAN+rVV10 gave the changes in a copy's mean energy with coverage within 0.011 eV of this program's on average (2.4% of their mean size), and 0.05 eV at worst."], "search": "At each count the learned potential PET-MAD began 64 to 80 relaxations, of ordered and random arrangements and of changes to the lowest. Another learned potential also ranked the lowest, with short anneals. DFT relaxed up to 4 of each count, and a lower one may exist.", "reaction": "½ F2(g) → F*", "how_to_read": "A further copy's energy is the mean for those added since the row before. Structures have z from the clean slab's highest atom. Only the last listed copy vibrates, with everything else still, and it needn't be a typical one.", "clean_face_in_rev-vdW-DF2": {"sides_Å": [[10.37, 0.0], [-3.46, 9.77]], "repeats_of_its_smallest_cell": 8, "work_function_eV": 4.91, "highest_atoms_Å": "Al 6.91 6.11 -2.12; Al 1.73 6.11 -2.12; Al 5.18 3.67 -2.12; Al 8.64 1.22 -2.12; Al 0.00 3.67 -2.12; Al 3.46 1.22 -2.12; Al 3.46 8.55 -2.12; Al -1.73 8.55 -2.12; Ru 4.32 6.11 -2.13; Ru -0.86 6.11 -2.13; Ru 2.59 3.67 -2.13; Ru 6.05 1.22 -2.13; Ru 7.78 3.67 -2.13; Ru 0.86 1.22 -2.13; Ru 0.86 8.55 -2.13; Ru 6.05 8.55 -2.13; Al 5.18 7.33 0.00; Al 0.00 7.33 0.00; Al 3.46 4.89 0.00; Al 6.91 2.44 0.00; Al -1.72 4.88 0.00; Al 1.73 2.44 0.00; Al 5.18 0.00 0.00; Al 0.00 0.00 0.00; Ru 6.05 4.89 -0.03; Ru 0.87 4.89 -0.03; Ru 4.32 2.44 -0.03; Ru 7.78 0.00 -0.03; Ru -0.86 2.44 -0.03; Ru 2.59 0.00 -0.03; Ru 2.59 7.33 -0.03; Ru -2.59 7.33 -0.03"}, "layers": [{"copies": 1, "per_nm²": 1.0, "each_further_copy_eV": {"rev-vdW-DF2": -3.59, "r²SCAN+rVV10": -3.72, "optB88-vdW": -3.66, "RPBE": -3.2, "range": "0.52 eV, 15% of their mean size (0.13 eV without RPBE)", "signs": "agree"}, "in_rev-vdW-DF2": {"copies_by_their_bonds": {"F to 2 Al": 1}, "bonds_to_the_slab_Å": {"F–Al": "1.96"}, "mean_bader_charge_e": -0.92, "work_function_eV": 4.98, "largest_move_of_a_slab_atom_Å": 0.18, "the_last_copy's_wavenumbers_cm-1": "85 160 335", "structure_Å": "F 0.87 1.22 1.41"}}, {"copies": 4, "per_nm²": 3.9, "each_further_copy_eV": {"rev-vdW-DF2": -3.63, "r²SCAN+rVV10": -3.81, "optB88-vdW": -3.71, "RPBE": -3.25, "range": "0.56 eV, 16% of their mean size (0.18 eV without RPBE)", "signs": "agree"}, "mean_of_all_copies_eV": {"rev-vdW-DF2": -3.62, "r²SCAN+rVV10": -3.79, "optB88-vdW": -3.7, "RPBE": -3.24}, "in_rev-vdW-DF2": {"copies_by_their_bonds": {"F to 2 Al": 4}, "bonds_to_the_slab_Å": {"F–Al": "1.91 to 1.97"}, "to_the_nearest_other_copy_Å": "2.82 to 4.22", "mean_bader_charge_e": -0.91, "work_function_eV": 5.16, "largest_move_of_a_slab_atom_Å": 0.37, "the_last_copy's_wavenumbers_cm-1": "82 203 355", "structure_Å": "F 4.30 6.12 1.39; F 9.42 -1.37 1.50; F 0.86 8.55 1.44; F 2.70 3.80 1.50"}}, {"copies": 6, "per_nm²": 5.9, "each_further_copy_eV": {"rev-vdW-DF2": -3.69, "r²SCAN+rVV10": -3.92, "optB88-vdW": -3.76, "RPBE": -3.3, "range": "0.62 eV, 17% of their mean size (0.23 eV without RPBE)", "signs": "agree"}, "mean_of_all_copies_eV": {"rev-vdW-DF2": -3.64, "r²SCAN+rVV10": -3.83, "optB88-vdW": -3.72, "RPBE": -3.26}, "in_rev-vdW-DF2": {"copies_by_their_bonds": {"F to 2 Al": 6}, "bonds_to_the_slab_Å": {"F–Al": "1.90 to 1.99"}, "to_the_nearest_other_copy_Å": "2.84", "mean_bader_charge_e": -0.9, "work_function_eV": 5.22, "largest_move_of_a_slab_atom_Å": 0.24, "the_last_copy's_wavenumbers_cm-1": "108 202 358", "structure_Å": "F 6.05 1.22 1.38; F 4.32 6.11 1.38; F 7.59 3.61 1.45; F 9.32 -1.28 1.45; F 1.05 8.61 1.45; F 2.78 3.72 1.45"}}, {"copies": 8, "per_nm²": 7.9, "each_further_copy_eV": {"rev-vdW-DF2": -3.48, "r²SCAN+rVV10": -3.57, "optB88-vdW": -3.55, "RPBE": -3.11, "range": "0.46 eV, 13% of their mean size (0.09 eV without RPBE)", "signs": "agree"}, "mean_of_all_copies_eV": {"rev-vdW-DF2": -3.6, "r²SCAN+rVV10": -3.77, "optB88-vdW": -3.68, "RPBE": -3.22}, "in_rev-vdW-DF2": {"copies_by_their_bonds": {"F to 2 Al": 8}, "bonds_to_the_slab_Å": {"F–Al": "1.96"}, "to_the_nearest_other_copy_Å": "2.99", "mean_bader_charge_e": -0.9, "work_function_eV": 5.33, "largest_move_of_a_slab_atom_Å": 0.2, "the_last_copy's_wavenumbers_cm-1": "84 171 338", "structure_Å": "F 2.59 3.67 1.46; F 6.04 8.56 1.46; F 4.32 6.11 1.46; F 0.86 1.22 1.46; F 6.06 1.22 1.46; F 0.87 8.55 1.46; F 7.78 3.66 1.46; F -0.86 6.10 1.46"}}, {"copies": 10, "per_nm²": 9.9, "each_further_copy_eV": {"rev-vdW-DF2": -3.49, "r²SCAN+rVV10": -3.91, "optB88-vdW": -3.58, "RPBE": -3.02, "range": "0.89 eV, 25% of their mean size (0.42 eV without RPBE)", "signs": "agree"}, "mean_of_all_copies_eV": {"rev-vdW-DF2": -3.58, "r²SCAN+rVV10": -3.8, "optB88-vdW": -3.66, "RPBE": -3.18}, "in_rev-vdW-DF2": {"copies_by_their_bonds": {"F to 2 Al": 6, "F to 1 Al and 1 Ru": 4}, "bonds_to_the_slab_Å": {"F–Al": "1.76 to 1.99", "F–Ru": "2.23 to 2.24"}, "to_the_nearest_other_copy_Å": "2.51 to 2.72", "mean_bader_charge_e": -0.85, "work_function_eV": 5.81, "largest_move_of_a_slab_atom_Å": 0.42, "the_last_copy_is_bonded": "F to 2 Al", "the_last_copy's_wavenumbers_cm-1": "137 269 385", "structure_Å": "F 4.17 7.40 1.57; F 7.31 3.67 1.50; F 5.80 1.41 1.43; F -0.71 4.82 1.57; F -1.01 7.31 1.53; F 2.34 3.48 1.46; F 1.11 8.75 1.46; F 4.46 4.90 1.53; F 1.11 1.04 1.43; F 9.97 -1.23 1.50"}}, {"copies": 12, "per_nm²": 11.8, "each_further_copy_eV": {"rev-vdW-DF2": -3.08, "r²SCAN+rVV10": -3.58, "optB88-vdW": -3.14, "RPBE": -2.55, "range": "1.03 eV, 33% of their mean size (0.50 eV without RPBE)", "signs": "agree"}, "mean_of_all_copies_eV": {"rev-vdW-DF2": -3.5, "r²SCAN+rVV10": -3.76, "optB88-vdW": -3.57, "RPBE": -3.08}, "in_rev-vdW-DF2": {"copies_by_their_bonds": {"F to 1 Al and 1 Ru": 6, "F to 1 Al and 2 Ru": 2, "F to 2 Al and 1 Ru": 2, "F to 2 Al": 2}, "bonds_to_the_slab_Å": {"F–Al": "1.75 to 2.00", "F–Ru": "2.20 to 2.33"}, "to_the_nearest_other_copy_Å": "2.47 to 2.60", "mean_bader_charge_e": -0.82, "work_function_eV": 6.05, "largest_move_of_a_slab_atom_Å": 0.57, "the_last_copy_is_bonded": "F to 1 Al and 1 Ru", "the_last_copy's_wavenumbers_cm-1": "210 290 483", "structure_Å": "F -2.36 9.09 1.49; F 9.34 4.32 1.29; F -0.94 6.87 1.43; F 2.03 3.97 1.46; F 5.84 1.15 1.37; F 0.86 8.73 1.39; F 2.92 1.67 1.37; F 0.39 1.77 1.54; F 6.90 3.50 1.54; F 8.96 -0.27 1.58; F 4.24 7.24 1.46; F 4.47 4.77 1.57"}}], "denser_layers": "With 14 copies DFT's relaxations left no such layer: one of the slab's atoms left its site (7 starts). So the last row is where the search ended, and a real layer may saturate before or after it.", "lower_structures": ["In rev-vdW-DF2, with 12 in the cell, a start in which one of the slab's atoms left its site ended 3.02 eV a cell lower, so that layer is at best metastable."], "whether_the_methods_agree_on_further_copies": {"margin_eV": 0.05, "on_each_member's_sign": {"agree": 6, "disagree": 0}, "on_each_pair's_order": {"agree": 8, "disagree": 3, "too_close_to_tell": 4}}, "run_times": ["a search for a fragment's layers with the learned potential PET-MAD (84 atoms): 2,690 s on 16 vCPUs (Intel Xeon).", "anneals by molecular dynamics, and relaxations with a learned potential, and not DFT, 9 runs (65 to 84 atoms): 77 to 181 s each on one shared H100.", "relaxations with a learned potential, and not DFT, 9 runs (65 to 84 atoms): 1 to 4 s each on one shared H100.", "rev-vdW-DF2 relaxation of a slab in our DFT code, 41 runs (64 to 84 atoms): 22 to 661 s each on 16 vCPUs (AMD EPYC, Intel Xeon).", "rev-vdW-DF2 single point on a slab in our DFT code, with a search for lower electronic states, 8 runs (64 to 76 atoms): 40 to 566 s each on 16 vCPUs (AMD EPYC, Intel Xeon).", "r²SCAN+rVV10 single point on a slab in our DFT code, with a search for lower electronic states, 7 runs (64 to 76 atoms): 60 to 258 s each on 16 vCPUs (AMD EPYC, Intel Xeon).", "optB88-vdW single point on a slab in our DFT code, with a search for lower electronic states, 7 runs (64 to 76 atoms): 25 to 95 s each on 16 vCPUs (AMD EPYC, Intel Xeon).", "RPBE single point on a slab in our DFT code, with a search for lower electronic states, 7 runs (64 to 76 atoms): 17 to 78 s each on 16 vCPUs (AMD EPYC, Intel Xeon).", "rev-vdW-DF2 force constants of an adsorbate by finite differences in our DFT code, 6 runs (65 to 76 atoms): 47 to 93 s each on 16 vCPUs (AMD EPYC, Intel Xeon)."]}